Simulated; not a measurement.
{"formula": "Hf2ZrIr", "space_group": "Cmcm", "property": "orbital make-up of the electronic states", "method": {"name": "r²SCAN, with Löwdin's projections of the states", "program": "our DFT code", "known_error": "In our tests on 61 crystals, our DFT code and VASP agreed within 0.05 eV on a centre and 1 point on a share nine times in ten, but another choice of orbitals often changes a share by 10 to 60% of itself, and typically moves a centre by 0.1 eV, or by 0.3 for an early metal's d and 0.7 for a metal's p."}, "notes": ["Our DFT code projects the states on free atoms' orbitals, made orthogonal by Löwdin's method, and our own script averages over energy, so counts and shares are approximate.", "A shell's centre is the mean energy of the middle 80% of its filled states, over all its element's atoms, and its marks are the means around their 10% and 90% points. Its count includes its share of the bonds, so a formally empty shell has one too.", "Energies are from the Fermi level, and states are counted down to −12 eV, or −17 for Hf 5d and Zr 4d. A shell may have gaps between its marks, so its centre is a mean and needn't be a level. Weight in a distant band can pull a mark far out, and the centre too.", "Densities of states are of both spins, and are converged to about 5%, except beside narrow peaks and in dips. Those at the Fermi level are averaged over about 0.1 eV, so beside a steep edge they take in its tail.", "The rest of the states lies in shells that aren't named, such as most elements' outer s, or in no orbital, as between the atoms. Most metals' empty p shells aren't projected on, so their neighbours' counts and shares take in part of that weight.", "These states are calculated without spin–orbit coupling, which would split Hf 5d and Ir 5d."], "structure": {"cell": {"a": 3.445, "b": 11.319, "c": 8.524}, "sites": [["Hf", "8f", 0, 0.1352, 0.0538], ["Zr", "4c", 0, 0.4397, 0.25], ["Ir", "4c", 0, 0.7339, 0.25]], "relaxed_in": "r²SCAN", "starting_structure": "a calculated one from the Alexandria database"}, "values": {"filled_shells": {"Hf 5d": {"electrons_per_atom": 3.0, "centre_eV": -2.13, "lower_mark_eV": -4.4, "upper_mark_eV": -0.3}, "Zr 4d": {"electrons_per_atom": 3.0, "centre_eV": -1.57, "lower_mark_eV": -4.2, "upper_mark_eV": -0.2}, "Ir 5d": {"electrons_per_atom": 7.9, "centre_eV": -3.51, "lower_mark_eV": -4.5, "upper_mark_eV": -1.8}}, "states_at_the_fermi_level_per_eV_per_atom": 1.23, "mean_states_per_eV_per_atom_in_ranges_from_the_fermi_level": {"−1.5 to 0 eV": 1.0, "−0.3 to 0 eV": 1.23, "0 to 0.3 eV": 0.86, "0 to 1.5 eV": 0.91}, "shares_at_the_fermi_level_percent": {"Hf 5d": 44, "Zr 4d": 31, "Ir 5d": 8, "the rest": 17}, "states_at_the_fermi_level_per_eV_per_atom_of_its_element": {"Hf 5d": 1.07, "Zr 4d": 1.51, "Ir 5d": 0.41}}, "ground_state": {"method": "r²SCAN", "program": "our DFT code", "energy_above_hull_meV_per_atom": 80, "magnetic_order": "none"}, "notes_on_the_results": {"notes": ["Within 1.5 eV of the Fermi level the density of states, per eV and atom and averaged over about 0.1 eV, is highest (1.33) at −0.05 eV. Within 1.5 eV of the Fermi level it is lowest (0.66) at the lower end of that range."]}, "run_times": {"this_property": ["Our DFT code, r²SCAN single point with density of states (8 atoms, 484 k-points, 3,200-point k-mesh for the density of states): 70 s on 16 vCPUs (Intel Xeon)."]}}